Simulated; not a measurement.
{"material": "amorphous GeO₂", "defect": "Cd in place of Ge", "method": "These results are calculated by density functional theory, in the hybrid HSE06 unless a key names another functional. The film is modelled by 6 periodic cells, with no surface, which were chosen from 11 for a low energy and a wide gap. First the learned potential PET-MAD-S 1.6 quenched them from the melt at about 60 K/ps, with springs to keep hot anions from pairing. r²SCAN then aged each by keeping whichever of over 100 local disturbances lowered it, and r²SCAN+rVV10 relaxed it to zero stress. Plain r²SCAN then relaxed its atoms once more. Each site is a random Ge atom of a cell. The film only relaxes about the defect, and isn't melted or annealed with it, so an impurity that was there during growth may be bonded otherwise. Our plane-wave PAW DFT code relaxed each charge at fixed volume and spin, first in r²SCAN (500 eV) from distorted starts and from the neighbouring charges' structures, and then in HSE06 (450 eV) from the best of those, at the k-point (¼, ¼, ¼), with Γ too for the band edges. Spin–orbit coupling and zero-point motion are left out. Charged cells have Kumagai and Oba's correction, and vertical levels that of Gake et al., both in our own code, with the film's dielectric constants from perturbation theory in r²SCAN, at Γ in one to three of its cells.", "known_error": "In our tests, mostly on vacancies, H and main-group guests in oxides and nitrides, a site's thermodynamic level in HSE06 moved by 0.05 eV in VASP at the same structures (root mean square), by 0.2 in a cell four times as large, and by 0.2 with 60% more starts, which moved a mean of six sites by 0.1. Most hardly moved, and a few by 1 eV or more. Those starts moved HSE06's vertical levels by 0.4 eV, and formation energies in both HSE06 and r²SCAN by 0.2, apart from two sites in Si₃N₄. Where we compared them, HSE06's gaps of such cells lay from about 1.5 eV under measured ones (SiO₂ and AlN) to about 1 over (Nb₂O₅), so whether a level near an edge is in a real film's gap isn't settled.", "check_against_measurements": "In HSE06, eleven vertical levels in amorphous oxides were 0.9 eV from measured absorption, photoemission and detrapping energies (root mean square), which misses our bar of 0.6, though an absorption also has the attraction that these leave out. The error in a change was 1.2 eV, against 2.1 for predicting none. HSE06's thermodynamic levels in two silicate glasses failed against redox potentials in melts: under 80% of pairs were in order, and changes were worse than predicting none. A melt compensates each charge and these cells don't, and the errors follow the defect's charge, by about 1 eV for each unit.", "definitions": "A level is the Fermi level at which two relaxed charges are equal in energy, whatever barrier lies between them. A vertical level keeps the atoms of its first charge, and has no attraction between electron and hole. Each method's edges are its own highest filled and lowest empty levels of the same cell with nothing added. They can be tail states, and they and the film's own traps can lie on the miscoordinated atoms that a fast quench leaves. U is the level at which a charge gains an electron less that at which it loses one. It is given only at sites where every carrier is on or beside the defect, and the spin on the Cd changes in both steps with no bond between anions made or broken, so its mean needn't be the difference of the mean levels. A carrier counts as spread if under about half of it lies in a sphere of 15 atoms' volume. So small a cell can't hold a shallow, hydrogen-like state. A state with no unpaired electron is spin-restricted. Each method has its own state of each charge, which is the lowest that it found, except that one with a spread carrier has to be 0.7 eV lower to count, and one with a carrier trapped elsewhere 0.5 eV. Charges that weren't tried can be lower, as the film itself can trap further carriers. A bond is any contact within 0.45 Å of the covalent radii's sum that no third atom bridges at over 80°. Formation energies have the Fermi level at the method's own valence edge, and exchange atoms with hcp Cd and Ge. They leave out what the glass itself gained, where undoing the defect shows a gain. If the Cd held all the change, its formal valence would be the charge plus 4. An atom's spin or share is that in its Voronoi cell.", "charges_tried": ["0", "−1", "−2"], "site": "4 of 6", "place_angstrom": [9.19, 2.96, 6.04], "bonds_of_the_Ge_that_was_there_in_r2scan": "O at 1.74, O at 1.74, O at 1.75, O at 1.76 Å", "the_host_cells_atoms_by_number_of_bonds_in_r2scan": {"Ge": {"4": 35, "5": 1}, "O": {"2": 71, "3": 1}}, "structure_before_relaxing_made_from_the_r2scan_host": {"lattice_angstrom": [[11.869, 0.055, -0.05], [0.055, 12.059, -0.165], [-0.05, -0.165, 12.231]], "positions_angstrom": {"Ge1": [2.55, 2.88, 2.69], "Ge2": [0.16, 8.13, 9.55], "Ge3": [2.22, 9.86, 6.77], "Ge4": [2.23, 8.12, 4.3], "Ge5": [11.21, 7.44, 3.66], "Ge6": [11.16, 3.97, 8.07], "Ge7": [5.9, 1.23, 11.0], "Ge8": [8.82, 8.25, 9.52], "Ge9": [4.68, 5.85, 8.45], "Ge10": [6.89, 10.37, 10.67], "Ge11": [6.5, 4.24, 6.69], "Ge12": [1.86, 4.73, -0.04], "Ge13": [11.54, 9.73, 1.49], "Ge14": [11.7, 7.22, 0.14], "Ge15": [7.9, 3.45, 0.23], "Ge16": [6.11, 8.48, 0.77], "Ge17": [5.13, 2.55, 4.39], "Ge18": [2.1, 11.96, 1.6], "Ge19": [2.7, 9.53, 9.87], "Ge20": [6.92, 7.27, 6.94], "Ge21": [1.34, 5.29, 4.46], "Ge22": [8.05, 2.07, 3.3], "Ge23": [4.08, 11.91, 5.46], "Ge24": [1.48, 6.04, 7.77], "Ge25": [4.33, 10.14, 2.8], "Ge26": [8.66, 8.74, 4.87], "Ge27": [9.0, 0.45, 7.82], "Ge28": [9.6, 11.22, 3.54], "Ge29": [2.97, 0.39, 11.22], "Ge30": [4.07, 6.73, 11.26], "Ge31": [6.05, 11.85, 8.08], "Ge32": [10.84, 10.35, 6.32], "Ge33": [8.56, 6.64, -0.04], "Ge34": [0.94, 2.29, 9.94], "Ge35": [9.85, 2.2, 10.27], "O36": [4.37, 1.22, 11.84], "O37": [3.28, 5.21, 11.53], "O38": [9.49, 7.68, 3.72], "O39": [2.87, 8.48, 5.87], "O40": [5.21, 7.05, 7.27], "O41": [9.08, 0.69, 3.06], "O42": [11.48, 9.03, -0.09], "O43": [8.48, 9.67, 10.5], "O44": [2.34, 1.27, 9.86], "O45": [1.59, 5.37, 6.18], "O46": [4.82, 11.51, 6.96], "O47": [8.25, 10.3, 4.19], "O48": [10.06, 11.11, 7.69], "O49": [2.01, 1.22, 2.9], "O50": [0.86, 10.82, 2.06], "O51": [10.17, 6.46, 0.57], "O52": [7.54, 5.65, 6.63], "O53": [7.71, 5.16, 0.26], "O54": [5.86, 9.32, 11.59], "O55": [7.14, 8.13, 5.43], "O56": [6.97, 11.96, 11.39], "O57": [2.97, 5.57, 8.55], "O58": [11.41, 1.43, 10.43], "O59": [11.81, 8.03, 2.08], "O60": [10.42, 8.44, 8.9], "O61": [5.25, 6.39, 10.01], "O62": [7.65, 2.96, 6.9], "O63": [6.16, 10.44, 9.09], "O64": [4.88, 11.04, 4.17], "O65": [0.99, 5.97, 0.82], "O66": [6.55, 1.58, 4.04], "O67": [5.6, 1.16, 9.27], "O68": [3.53, 10.83, 10.68], "O69": [0.2, 6.82, 10.7], "O70": [10.42, 4.11, 6.49], "O71": [7.63, 2.86, 1.83], "O72": [0.49, 8.37, 4.62], "O73": [2.22, 3.44, 1.09], "O74": [8.57, 6.8, 10.47], "O75": [0.52, 10.03, 7.06], "O76": [4.27, 3.02, 2.95], "O77": [3.05, 8.03, 10.7], "O78": [5.58, 4.02, 5.22], "O79": [4.06, 1.57, 5.38], "O80": [1.22, 7.71, 8.17], "O81": [4.9, 7.24, 0.55], "O82": [5.77, 9.34, 2.24], "O83": [9.91, 8.88, 6.08], "O84": [9.36, 2.65, 11.87], "O85": [0.59, 2.75, 8.27], "O86": [3.69, 11.22, 1.59], "O87": [1.74, 0.5, 0.17], "O88": [1.66, 3.67, 3.96], "O89": [2.48, 11.26, 5.71], "O90": [5.43, 4.32, 8.06], "O91": [10.85, 11.23, 4.78], "O92": [9.81, 1.43, 6.62], "O93": [7.74, 8.15, 8.17], "O94": [8.78, 1.07, 9.45], "O95": [2.99, 9.04, 3.05], "O96": [2.46, 6.46, 3.79], "O97": [8.94, 3.17, 4.34], "O98": [7.73, 7.87, 0.89], "O99": [10.05, 10.32, 2.1], "O100": [0.96, 9.63, 10.01], "O101": [9.92, 3.64, 9.26], "O102": [11.85, 5.51, 8.38], "O103": [7.47, 12.08, 7.09], "O104": [0.98, 3.76, 10.89], "O105": [3.17, 9.77, 8.22], "O106": [11.57, 5.76, 3.92], "O107": [6.6, 2.77, 11.36], "Cd108": [9.19, 2.96, 6.04]}}, "gap_in_hse06_ev": 5.14, "gap_in_r2scan_ev": 3.87, "levels": [{"charges": "0/−1", "above_valence_edge_in_hse06_ev": 3.65, "below_conduction_edge_in_hse06_ev": 1.48, "above_valence_edge_in_r2scan_ev": 2.55, "notes_on_hse06": ["Here the spin changes on the atoms beside the Cd, and hardly on the Cd itself."]}, {"charges": "−1/−2", "above_valence_edge_in_hse06_ev": 2.63, "below_conduction_edge_in_hse06_ev": 2.51, "above_valence_edge_in_r2scan_ev": 1.79, "notes_on_hse06": ["Here the spin changes on the atoms beside the Cd, and hardly on the Cd itself."]}, {"charges": "0/−2", "above_valence_edge_in_hse06_ev": 3.14, "below_conduction_edge_in_hse06_ev": 1.99, "above_valence_edge_in_r2scan_ev": 2.17}], "vertical_levels": [{"from_charge": "−1", "to_charge": "−2", "above_valence_edge_in_hse06_ev": 4.92, "below_conduction_edge_in_hse06_ev": 0.21}, {"from_charge": "−2", "to_charge": "−1", "above_valence_edge_in_hse06_ev": 1.28, "below_conduction_edge_in_hse06_ev": 3.86}], "states_in_hse06": [{"charge": "0", "unpaired_electrons": 0, "carriers": "on or beside the defect", "lowest_of_the_charges_tried_at_fermi_levels": "below 3.14 eV", "formation_energy_in_r2scan_ev": 3.93, "bonds_of_the_added_Cd": "O at 2.00, O at 2.01 Å", "new_bonds_between_anions": ["O48–O92 at 1.44 Å"], "other_minima": [{"uncorrected_energy_over_this_in_hse06_ev": 0.66, "unpaired_electrons": 0, "carriers": "some trapped elsewhere in the film"}], "unpaired_electrons_tried_in_either_method": [0, 2], "starts": {"HSE06": 2, "r²SCAN": 25}, "largest_force_ev_per_angstrom": 0.035, "relaxed_positions_of_atoms_that_moved_over_0.15_angstrom": {"Ge1": [2.31, 2.9, 2.8], "Ge2": [0.06, 7.99, 9.4], "Ge4": [2.39, 8.07, 4.36], "Ge5": [11.14, 7.76, 4.19], "Ge6": [11.72, 3.73, 7.7], "Ge8": [8.84, 8.05, 9.53], "Ge9": [4.89, 5.88, 8.49], "Ge10": [7.16, 10.38, 10.53], "Ge11": [6.69, 4.35, 6.55], "Ge13": [11.44, 9.73, 1.73], "Ge14": [11.62, 7.08, 0.05], "Ge15": [7.86, 3.45, -0.05], "Ge16": [6.11, 8.62, 0.6], "Ge18": [1.99, 11.89, 1.89], "Ge19": [2.49, 9.47, 9.92], "Ge21": [1.2, 5.32, 4.64], "Ge22": [7.94, 2.29, 2.99], "Ge23": [4.18, 11.78, 5.52], "Ge24": [1.73, 6.0, 7.79], "Ge25": [4.47, 10.13, 2.87], "Ge26": [8.66, 9.4, 5.33], "Ge27": [8.39, 1.69, 7.44], "Ge28": [9.65, 11.49, 3.35], "Ge29": [2.97, 0.2, 11.51], "Ge32": [10.97, 11.1, 6.21], "Ge34": [1.04, 2.2, 10.03], "Ge35": [9.91, 2.39, 9.91], "O36": [4.47, 0.91, 12.04], "O38": [9.76, 8.04, 5.19], "O41": [9.14, 1.09, 3.44], "O42": [11.81, 8.82, 0.29], "O43": [8.67, 9.5, 10.5], "O44": [2.36, 1.11, 10.16], "O45": [2.02, 5.51, 6.16], "O46": [4.84, 11.28, 7.03], "O47": [8.41, 10.39, 3.92], "O48": [10.9, 12.72, 6.99], "O49": [1.74, 1.25, 3.06], "O50": [1.01, 10.52, 2.29], "O52": [7.49, 5.86, 6.2], "O53": [7.62, 5.11, 0.38], "O54": [6.01, 9.38, 11.36], "O55": [7.12, 8.7, 5.74], "O56": [7.17, 11.98, 11.26], "O57": [3.19, 5.54, 8.61], "O59": [10.76, 8.39, 2.63], "O60": [10.34, 8.21, 8.68], "O62": [8.03, 3.23, 6.7], "O63": [6.73, 10.54, 8.85], "O64": [5.05, 10.89, 4.31], "O66": [6.4, 1.72, 3.61], "O67": [5.38, 0.97, 9.38], "O68": [3.32, 10.59, 10.94], "O69": [-0.07, 6.75, 10.61], "O70": [11.63, 3.88, 6.0], "O71": [7.87, 2.31, 1.25], "O72": [0.72, 8.61, 4.6], "O74": [8.66, 6.64, 10.53], "O75": [0.4, 10.16, 6.99], "O76": [3.97, 3.14, 3.21], "O77": [2.91, 7.87, 10.5], "O79": [4.21, 1.44, 5.44], "O81": [4.78, 7.5, 0.48], "O82": [5.88, 9.6, 2.01], "O83": [9.4, 10.39, 6.58], "O84": [9.32, 3.22, 11.31], "O85": [1.06, 2.55, 8.33], "O86": [3.65, 11.36, 1.95], "O87": [1.71, 0.4, 0.43], "O88": [1.22, 3.81, 3.8], "O90": [5.84, 4.47, 8.08], "O91": [11.01, 11.28, 4.46], "O92": [9.81, 1.32, 6.41], "O93": [7.62, 7.83, 8.35], "O94": [8.64, 1.44, 9.16], "O95": [3.37, 8.81, 3.14], "O96": [2.26, 6.45, 3.76], "O97": [8.41, 3.81, 3.63], "O99": [10.2, 10.97, 1.76], "O100": [0.74, 9.48, 10.02], "O101": [10.2, 3.44, 8.54], "O102": [12.2, 5.27, 8.36], "O103": [7.12, 12.7, 6.9], "O105": [2.92, 9.94, 8.31], "O106": [11.43, 6.04, 4.36], "O107": [6.48, 2.75, 11.19], "Cd108": [9.94, 3.89, 4.91]}}, {"charge": "−1", "unpaired_electrons": 1, "carriers": "on or beside the defect", "formation_energy_in_r2scan_ev": 6.48, "correction_included_in_hse06_ev": 0.14, "bonds_of_the_added_Cd": "O at 2.02, O at 2.18, O at 2.24, O at 2.44 Å", "atoms_with_most_spin": [{"atom": "O70", "spin": 0.88, "from_the_added_atom_angstrom": 2.2, "bonds": "Ge at 1.91, Cd at 2.18 Å"}], "other_minima": [{"uncorrected_energy_over_this_in_hse06_ev": 0.09, "unpaired_electrons": 1}, {"uncorrected_energy_over_this_in_hse06_ev": 0.13, "unpaired_electrons": 1, "carriers": "some trapped elsewhere in the film"}], "unpaired_electrons_tried_in_either_method": [1], "starts": {"HSE06": 4, "r²SCAN": 11}, "largest_force_ev_per_angstrom": 0.026, "relaxed_positions_of_atoms_that_moved_over_0.15_angstrom": {"Ge2": [0.04, 7.94, 9.42], "Ge3": [2.01, 10.14, 6.74], "Ge4": [2.22, 8.09, 4.47], "Ge5": [11.18, 7.56, 4.03], "Ge6": [11.25, 3.72, 8.17], "Ge7": [6.01, 1.27, 10.84], "Ge8": [8.74, 8.11, 9.51], "Ge9": [4.73, 5.69, 8.4], "Ge10": [7.13, 10.5, 10.65], "Ge11": [6.71, 4.07, 6.73], "Ge12": [2.04, 4.65, -0.04], "Ge13": [11.55, 9.59, 1.56], "Ge14": [11.68, 6.98, 0.0], "Ge15": [7.72, 3.46, 0.19], "Ge16": [6.16, 8.66, 0.78], "Ge19": [2.48, 9.48, 9.84], "Ge22": [8.0, 2.15, 3.09], "Ge23": [4.22, 11.92, 5.56], "Ge24": [1.63, 5.94, 7.66], "Ge26": [8.57, 9.11, 5.13], "Ge27": [8.88, 1.57, 7.52], "Ge28": [9.51, 11.23, 3.2], "Ge29": [3.07, 0.2, 11.31], "Ge31": [6.32, 11.88, 8.02], "Ge32": [10.7, 11.09, 6.11], "Ge34": [1.04, 2.14, 10.09], "Ge35": [9.99, 2.45, 10.45], "O36": [4.57, 0.93, 11.78], "O37": [3.41, 5.32, 11.69], "O38": [9.53, 7.8, 4.46], "O39": [2.82, 8.77, 5.96], "O40": [5.2, 6.84, 7.15], "O41": [9.05, 0.77, 2.88], "O42": [11.82, 8.75, 0.05], "O43": [8.6, 9.57, 10.47], "O44": [2.38, 1.06, 9.96], "O45": [2.17, 5.88, 6.03], "O46": [5.17, 11.35, 6.86], "O47": [8.2, 10.31, 3.91], "O48": [10.28, 12.7, 6.61], "O53": [7.59, 5.18, 0.41], "O54": [6.12, 9.77, 11.84], "O55": [7.11, 8.28, 5.6], "O56": [7.33, 12.18, 11.13], "O57": [3.01, 5.4, 8.57], "O58": [11.45, 1.53, 10.77], "O59": [11.51, 8.04, 2.4], "O60": [10.3, 8.18, 8.75], "O62": [7.56, 2.58, 6.81], "O63": [6.32, 10.5, 9.12], "O65": [0.96, 5.8, 0.73], "O68": [3.33, 10.56, 10.89], "O69": [0.01, 6.61, 10.55], "O70": [12.48, 3.82, 5.54], "O71": [7.23, 2.56, 1.57], "O72": [0.52, 8.45, 4.9], "O73": [2.52, 3.32, 0.97], "O75": [0.3, 10.46, 6.94], "O76": [4.28, 3.03, 3.11], "O77": [2.95, 7.89, 10.4], "O78": [5.72, 4.01, 5.28], "O79": [4.25, 1.59, 5.54], "O80": [1.15, 7.55, 8.12], "O81": [4.9, 7.56, 0.34], "O83": [9.48, 9.85, 6.41], "O84": [9.28, 2.8, 11.99], "O85": [0.66, 2.5, 8.42], "O88": [1.54, 3.91, 3.46], "O89": [2.55, 11.54, 5.83], "O90": [5.62, 4.23, 8.1], "O91": [10.85, 11.16, 4.34], "O92": [10.0, 3.15, 7.09], "O93": [7.56, 7.97, 8.27], "O94": [8.97, 1.65, 9.3], "O95": [2.98, 9.03, 3.21], "O96": [2.18, 6.54, 3.68], "O97": [8.84, 3.5, 3.69], "O99": [10.02, 10.4, 1.74], "O100": [0.73, 9.46, 9.96], "O101": [10.47, 3.97, 9.72], "O102": [11.92, 5.23, 7.65], "O103": [7.87, 12.16, 7.32], "O104": [1.35, 3.71, 10.79], "O105": [2.84, 10.09, 8.26], "O106": [11.47, 5.86, 4.32], "O107": [6.54, 2.88, 11.16], "Cd108": [10.38, 3.78, 4.97]}}, {"charge": "−2", "unpaired_electrons": 0, "lowest_of_the_charges_tried_at_fermi_levels": "above 3.14 eV", "formation_energy_in_r2scan_ev": 8.27, "correction_included_in_hse06_ev": 0.76, "bonds_of_the_added_Cd": "O at 2.02, O at 2.10, O at 2.25, O at 2.50 Å", "unpaired_electrons_tried_in_either_method": [0], "starts": {"HSE06": 2, "r²SCAN": 11}, "largest_force_ev_per_angstrom": 0.027, "relaxed_positions_of_atoms_that_moved_over_0.15_angstrom": {"Ge3": [2.04, 10.02, 6.73], "Ge4": [2.18, 7.97, 4.44], "Ge5": [11.16, 7.56, 3.9], "Ge6": [11.37, 3.8, 7.68], "Ge7": [5.99, 1.25, 10.78], "Ge8": [8.81, 8.09, 9.53], "Ge9": [4.77, 5.72, 8.46], "Ge10": [7.05, 10.42, 10.57], "Ge11": [6.66, 4.01, 6.73], "Ge15": [7.81, 3.43, 0.04], "Ge20": [6.96, 7.09, 6.9], "Ge21": [1.08, 5.13, 4.82], "Ge22": [7.9, 2.19, 3.0], "Ge25": [4.22, 10.03, 2.83], "Ge26": [8.57, 9.09, 5.11], "Ge27": [8.87, 1.53, 7.46], "Ge28": [9.48, 11.3, 3.33], "Ge31": [6.32, 11.84, 7.93], "Ge32": [10.73, 10.98, 6.19], "Ge35": [9.99, 2.5, 10.16], "O36": [4.53, 1.08, 11.73], "O37": [3.32, 5.3, 11.66], "O38": [9.51, 7.92, 4.21], "O39": [2.82, 8.66, 5.92], "O40": [5.25, 6.86, 7.21], "O41": [9.09, 0.9, 3.16], "O42": [11.53, 8.91, -0.02], "O45": [2.09, 5.77, 6.15], "O46": [5.15, 11.34, 6.78], "O47": [8.14, 10.42, 4.04], "O48": [10.34, 12.54, 6.8], "O52": [7.64, 5.49, 6.59], "O53": [7.61, 5.12, 0.38], "O54": [6.0, 9.55, 11.65], "O55": [7.15, 8.21, 5.57], "O56": [7.2, 12.07, 11.13], "O57": [3.05, 5.5, 8.67], "O59": [11.58, 8.12, 2.28], "O60": [10.38, 8.28, 8.82], "O62": [7.45, 2.5, 6.77], "O63": [6.34, 10.44, 8.99], "O66": [6.47, 1.63, 3.84], "O67": [5.62, 1.08, 9.09], "O68": [3.39, 10.74, 10.77], "O69": [0.07, 6.72, 10.65], "O70": [11.91, 4.09, 5.89], "O71": [7.4, 2.36, 1.34], "O72": [0.49, 8.41, 4.83], "O75": [0.33, 10.31, 6.98], "O76": [4.16, 3.13, 3.1], "O77": [3.04, 8.0, 10.52], "O81": [4.88, 7.43, 0.43], "O83": [9.53, 9.71, 6.42], "O84": [9.38, 2.93, 11.75], "O85": [0.84, 2.69, 8.21], "O86": [3.55, 11.08, 1.6], "O88": [1.43, 3.72, 3.83], "O89": [2.5, 11.44, 5.8], "O90": [5.62, 4.24, 8.13], "O91": [10.84, 11.13, 4.42], "O92": [9.92, 2.98, 6.94], "O93": [7.69, 7.89, 8.24], "O94": [8.82, 1.6, 9.24], "O95": [2.99, 8.86, 3.16], "O96": [2.05, 6.37, 3.8], "O97": [8.58, 3.65, 3.54], "O99": [9.91, 10.49, 1.84], "O100": [0.82, 9.54, 10.03], "O101": [10.47, 3.9, 9.3], "O102": [11.93, 5.45, 8.09], "O103": [7.84, 12.12, 7.17], "O104": [1.18, 3.78, 10.85], "O105": [2.94, 10.03, 8.22], "O106": [11.35, 5.86, 4.17], "O107": [6.6, 2.85, 11.04], "Cd108": [10.11, 3.8, 4.84]}}]}